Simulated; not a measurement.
{"formula": "Co2Te3", "space_group": "R-3c", "property": "relaxed structure and formation energy", "method": {"name": "r²SCAN", "program": "dft", "known_error": "On magnetic metals in our tests, it missed measured formation enthalpies by 0.08 eV per atom and volumes by 2% on average. Its competing phases and elements may have used any of our builds. Put on one zero, their energies agreed within 0.13 meV per atom in nine of ten, but about one magnetic run in fifty ended in another state."}, "notes": ["A learned potential took the relaxation's first steps, and DFT finished it. No distortion of lower symmetry was looked for, except any that an order of spins or orbitals brings, so the crystal may be unstable against one.", "The values with spin–orbit coupling rest on a further run, with no atom moved and the spins started along c. All the others leave it out.", "The hull is built from a list of measured and predicted phases of these elements, in the same method. Most of those were relaxed by a learned potential and then loosely by DFT, which in a few left the potential's cell as it was.", "In our tests the cohesive energies of 22 transition metals missed by 0.4 eV per atom on average, and a compound carries its elements' errors in proportion.", "The states at the Fermi level are averaged over about 0.1 eV.", "The formation energy is relative to ferromagnetic fcc Co (lower in r²SCAN than its usual form) and trigonal Te.", "Our list of phases has no other structure of this formula, so none was compared.", "r²SCAN can give a metal moments that are too large, or that the real one lacks, and can choose the wrong order.", "r²SCAN puts the magnetic metals Cr, Fe and Co too low in energy beside many of their compounds, so this crystal's energy above the hull may be too high."], "caution": "Some of these results are doubtful; see the notes after them.", "values": {"formation_energy_eV_per_atom": -0.077, "energy_above_hull_meV_per_atom": 73, "cohesive_energy_eV_per_atom": 3.33, "band_gap_eV": 0.0, "states_at_fermi_level_per_eV_per_atom": 0.29, "unenhanced_sommerfeld_coefficient_mJ_per_K2_per_mol_of_atoms": 0.69, "density_g_per_cm3": 7.93, "volume_Å3_per_atom": 20.96, "magnetic_order": "ferromagnetic", "kind_of_order_is_decided_in_this_method": false, "net_moment_μB_per_formula_unit": 1.95, "formation_energy_with_spin_orbit_eV_per_atom": -0.072, "band_gap_with_spin_orbit_eV": 0.0, "states_at_fermi_level_with_spin_orbit_per_eV_per_atom": 0.34, "dimensions_of_bonding": 3, "is_polar": false, "nearest_neighbours_Å": {"Co–Te": 2.6}, "neighbours": {"Co": "6 Te at 2.60 Å and 1 Co at 2.80 Å [CoTe₆ octahedron, angles 83 to 99°]", "Te": "4 Co at 2.60 Å"}, "lowest_mixture_of_other_formulas": [{"formula": "CoTe2", "space_group": "Pnnm", "share_of_atoms": 0.9, "formation_energy_eV_per_atom": -0.167, "structure_is_from": "the Materials Project"}, {"formula": "Co", "share_of_atoms": 0.1}], "energy_above_that_mixture_meV_per_atom": 73}, "structure": {"cell": {"a": 6.751, "c": 15.927}, "sites": [["Co", "12c", 0, 0, 0.162], ["Te", "18e", 0.3247, 0, 0.25]], "relaxed_in": "r²SCAN", "before_relaxation": {"source": "a calculated one from the Alexandria database", "space_group": "R-3c", "cell": {"a": 6.654, "c": 16.032}, "sites": [["Co", "12c", 0, 0, 0.1582], ["Te", "18e", 0.3216, 0, 0.25]]}}, "notes_on_the_results": {"notes": ["Through its 6 Te, Co shares a face with 1 Co, edges with 3 Co, and corners with 9 Co (Co–Te–Co 126 to 130°).", "The magnetic order is undecided, since the lowest states are too close to rank with confidence.", "Its electrons could fill whole bands, but these overlap the next by at least 0.75 eV."]}, "run_times": {"relaxation_and_ground_state": ["The learned potential PET-OMat, first guess at the structure, which DFT may not use (10 atoms): 8 s on 4 vCPUs (AMD EPYC).", "r²SCAN single point, 16 runs (10 atoms): from 10 s (196 k-points, light settings) to 31 s (5×5×5 k-mesh, spin-polarised, light settings) on 4 vCPUs (AMD EPYC), summing to 5.7 min.", "r²SCAN single point, 14 runs (spin-polarised): from 13 s (20 atoms, 98 k-points, light settings) to 59 s (40 atoms, 64 k-points, light settings) on 16 vCPUs (AMD EPYC), summing to 4.7 min.", "r²SCAN relaxation, 7 runs: from 11 s (10 atoms, 6×6×6 k-mesh, spin-polarised, 4 steps) to 46 s (20 atoms, 108 k-points, spin-polarised, 9 steps) on 16 vCPUs (AMD EPYC), summing to 2.2 min.", "r²SCAN single point, 2 runs (10 atoms, 196 k-points, spin-polarised, light settings): 30 to 68 s each on 16 vCPUs (AMD EPYC).", "r²SCAN single point, 2 runs (10 atoms, 196 k-points, spin-polarised, light settings): 2.0 to 3.5 min each on 4 vCPUs (AMD EPYC).", "r²SCAN relaxation (20 atoms, 108 k-points, spin-polarised, 13 steps): 26 min on 16 vCPUs (AMD EPYC).", "r²SCAN single point with band energies, 2 runs (10 atoms, 448 k-points, spin-polarised): 16 s (bands at 6 k-points) and 21 s (bands at 116 k-points) on 16 vCPUs (AMD EPYC).", "r²SCAN single point with density of states (10 atoms, 108 k-points, 864-point k-mesh for the density of states, spin-polarised): 16 s on 16 vCPUs (AMD EPYC).", "r²SCAN+SOC single point with density of states (10 atoms, 108 k-points, 864-point k-mesh for the density of states): 38 s on 16 vCPUs (AMD EPYC).", "Together these used 10 vCPU-hours."]}}